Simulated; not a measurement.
{"formula": "Mg2Cd3TeS4", "space_group": "I-4m2", "property": "Seebeck coefficient against doping and temperature", "of": {"carriers": "electrons"}, "method": {"name": "Boltzmann equation at a constant relaxation time, on r²SCAN's bands with spin–orbit coupling and without rVV10", "program": "The DFT code and BoltzTraP2 26.3.1", "known_error": "In our only tests with gaps over 1 eV in r²SCAN, on three oxides and TiCoSb, whose gaps reach 2.2 eV, it fell short of all 14 measured coefficients, typically by a third. Our checks add no k-points between the lines that a note describes, so a value can occasionally be off by several times what they show, above all where many bands cross near an edge, as in a supercell."}, "notes": ["Each mass is that of one parabolic band with as many electrons and the same conductivity or Seebeck coefficient.", "The values without an axis are for grains of all orientations side by side.", "While one sign of carrier conducts, the coefficient depends on how the relaxation time changes with energy, and not on its length. The second set of values has scattering in proportion to the density of states, which in doped crystals missed measurements by more, nearly always falling short, and sometimes had the wrong sign.", "The highest power factor is sought among the dopings of 10¹⁷ to 10²¹ per cm³ that give the coefficient the carriers' own sign, and leave the Fermi level within 0.5 eV of the gap.", "Doping only moves the Fermi level in the static crystal's bands, which is crude at 10²¹ per cm³. Phonon drag and polarons are left out, and whether the crystal can be so doped or so heated isn't calculated.", "The remaining notes are on the crystal's structure and ground state.", "The gap in r²SCAN+rVV10 is typically 20 to 30% too narrow, by our tests."], "caution": "Some of these results are doubtful; see the notes after them.", "values": {"net_doping_per_cm3": [1e+18, 1e+19, 1e+20, 1e+21], "seebeck_coefficient_microvolt_per_K": {"300 K": [-286, -115, -31, null], "600 K": [-376, -190, -61, null], "900 K": [-432, -240, -88, null]}, "seebeck_coefficient_with_scattering_by_density_of_states_microvolt_per_K": {"300 K": [-239, -78, -12, null], "600 K": [-324, -141, -26, null], "900 K": [-375, -185, -42, null]}, "seebeck_coefficient_by_axis_microvolt_per_K": {"a": {"300 K": [-285, -115, -30, null], "600 K": [-376, -189, -61, null], "900 K": [-431, -240, -89, null]}, "c": {"300 K": [-287, -116, -31, null], "600 K": [-378, -191, -61, null], "900 K": [-433, -241, -86, null]}}, "conductivity_over_relaxation_time_1e18_per_ohm_m_s": {"300 K": [0.14, 1.3, 10, null], "600 K": [0.13, 1.3, 10, null], "900 K": [0.12, 1.2, 9.9, null]}, "conductivity_over_relaxation_time_by_axis_1e18_per_ohm_m_s": {"a": {"300 K": [0.14, 1.3, 10, null], "600 K": [0.13, 1.2, 10, null], "900 K": [0.12, 1.2, 9.8, null]}, "c": {"300 K": [0.14, 1.3, 11, null], "600 K": [0.13, 1.3, 11, null], "900 K": [0.12, 1.2, 10, null]}}, "undoped_seebeck_coefficient_microvolt_per_K": {"900 K": -347}, "undoped_seebeck_coefficient_with_scattering_by_density_of_states_microvolt_per_K": {"900 K": -715}, "undoped_seebeck_coefficient_by_axis_microvolt_per_K": {"a": {"900 K": -192}, "c": {"900 K": -796}}, "undoped_conductivity_over_relaxation_time_1e18_per_ohm_m_s": {"900 K": 0.0023}, "undoped_conductivity_over_relaxation_time_by_axis_1e18_per_ohm_m_s": {"a": {"900 K": 0.0026}, "c": {"900 K": 0.0018}}, "undoped_carriers_of_each_sign_per_cm3": {"900 K": 1.5e+16}, "fermi_level_above_the_conduction_band_bottom_eV": {"300 K": [-0.02, 0.08, 0.34, null], "600 K": [-0.09, 0.05, 0.33, null], "900 K": [-0.19, 0.0, 0.32, null]}, "conductivity_mass_in_electron_masses": {"300 K": [0.2, 0.21, 0.27, null], "600 K": [0.22, 0.23, 0.27, null], "900 K": [0.23, 0.24, 0.28, null]}, "seebeck_mass_in_electron_masses": {"300 K": [0.2, 0.2, 0.22, null], "600 K": [0.2, 0.2, 0.22, null], "900 K": [0.21, 0.21, 0.22, null]}, "highest_power_factor_over_relaxation_time_1e10_W_per_m_K2_s": {"300 K": 1.8, "600 K": 4.9, "900 K": 8.6}, "doping_at_that_power_factor_per_cm3": {"300 K": 7e+18, "600 K": 2e+19, "900 K": 4e+19}, "seebeck_coefficient_at_that_power_factor_microvolt_per_K": {"300 K": -134, "600 K": -134, "900 K": -140}, "gap_of_these_bands_eV": 1.31}, "structure": {"cell": {"a": 4.211, "c": 28.906}, "sites": [["Mg", "4e", 0, 0, 0.4066], ["Cd", "2a", 0, 0, 0], ["Cd", "4e", 0, 0, 0.1875], ["Te", "2c", 0, 0.5, 0.25], ["S", "4f", 0, 0.5, 0.0495], ["S", "4f", 0, 0.5, 0.6375]], "relaxed_in": "r²SCAN+rVV10", "starting_structure": "a calculated one, made by putting other elements into a structure from the Materials Project or the Crystallography Open Database and relaxing it with the learned potential PET-OMat"}, "ground_state": {"method": "r²SCAN+rVV10", "program": "dft", "energy_above_hull_meV_per_atom": 51, "magnetic_order": "none"}, "notes_on_the_results": {"notes": ["The bands have a gap of 1.31 eV, against a gap of 1.39 eV without spin–orbit coupling.", "The sums count the calculated bands' states within 1.2 eV of the band edges, with BoltzTraP2's limit on the Fermi function's argument (fd._FD_XMAX) set to 60. For the second set, our script finds the mean squared velocity at each energy in bins of 0.005 meV, on up to eight randomly shifted k-meshes.", "BoltzTraP2 interpolated the bands from 291 k-points that symmetry leaves distinct, and misses further points near the edges by about 1 meV. The crystal's lattice planes lie up to 14.5 Å apart, so each k-point near a band edge was put on a line of 12 across the zone, at right angles to those planes. As a check, the sums were repeated with lines of half as many, and with a Fourier series that is smoother from one line to the next, each time with other random shifts. That changes the given tables of Seebeck coefficients and conductivities by 2% or less, with a coefficient's size taken as at least 86 μV/K and at most 500.", "The undoped values hang on the gap, and the coefficient above all on the assumption that electrons and holes have the same relaxation time. At 900 K they hold only for a perfect crystal, since a real one's defects can outnumber so few carriers. At 300 and 600 K so few carriers cross the gap that they aren't given.", "A null Seebeck coefficient at one doping is where the Fermi level would lie over 0.5 eV beyond the gap, which wasn't calculated."]}, "run_times": {"this_property": ["r²SCAN single point, 2 runs (10 atoms): 8 s (49 k-points) and 33 s (243 k-points) on 4 vCPUs (Intel Xeon).", "r²SCAN single point with band energies, 2 runs (10 atoms, 49 k-points): 5 s (bands at 8 k-points) and 15 s (bands at 34 k-points) on 4 vCPUs (AMD EPYC).", "r²SCAN+SOC single point with band energies, 3 runs (10 atoms, 49 k-points): from 21 s (bands at 30 k-points) to 53 s (bands at 125 k-points) on 16 vCPUs (AMD EPYC), summing to 1.9 min.", "r²SCAN+SOC single point with band energies (10 atoms, 49 k-points, bands at 88 k-points): 4.0 min on 4 vCPUs (Intel Xeon).", "BoltzTraP2, band interpolation and Boltzmann transport, 3 runs (10 atoms, 10 bands): from 9 s to 12 s (both of those: 291 irreducible k-points) on 4 vCPUs (AMD EPYC), summing to 32 s.", "Together these used 52 vCPU-minutes."]}}